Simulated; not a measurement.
{"title": "Selective deposition: binding and first reactions of H₂ [hydrogen] on bare cubic TaN(100), distorted", "notation": "A star marks what is bound to the surface.", "series": [{"series": "Selective deposition: H₂ [hydrogen] on each surface", "what_changes": "the surface"}, {"series": "Selective deposition: each co-reactant on bare cubic TaN(100), distorted", "what_changes": "the co-reactant"}], "method": {"slab": "The slab was cut from the bulk crystal, with 3 atomic layers. The lowest is held at the bulk's places. The best arrangements from annealing with the learned potential PET-MAD-S were at most 0.01 eV lower in DFT. For this record DFT relaxed all but the 32 held atoms of the slab's 96 (Ta₄₈N₄₈), in a periodic cell of 12.41 by 12.41 Å at 90° (1.54 nm²) that is 20 Å high.", "dft": "Plane-wave PAW DFT, with a cutoff of 510 eV (around which the plane waves fade out), a 3×3 mesh of k-points centred on Γ, Gaussian smearing of 0.2 eV and a dipole correction. Each gas is one molecule in a box, at the same cutoff. Structures were converged on r²SCAN+rVV10's own forces, to 0.03 eV/Å unless a doubt says otherwise, by our optimiser, in which a learned potential only chooses the next point. Each energy is then a single point with a search for lower electronic states, magnetic ones included. The values in optB88-vdW, rev-vdW-DF2 and RPBE are such single points on r²SCAN+rVV10's structures, and not those methods' own minima or saddles. RPBE has no dispersion term, so can put a state that dispersion binds, as it does a large adsorbed molecule, far too high.", "search_for_poses": "Poses of the whole molecule were proposed by the learned potential PET-MAD-S 1.6.0 and another learned potential, from 208 starts and by brief heating. DFT relaxed 4 of the lowest. The bound state is the lowest that stayed whole, of those and of the reactions' own starts, and a lower one may exist.", "search_for_reactions": "The sorts of reaction were chosen by rule, from the molecule's groups and the face's sites. Each was searched with the potential PET-MAD (PET-MAD-S 1.6, learned from r²SCAN without spin), with D3(BJ) added, from many docked starts at a few sites of each kind and from the lowest poses, by climbing from half-made bonds and by driving them. It would flatten this face, so its forces on the face's atoms were shifted to vanish at DFT's structure. DFT followed the likeliest paths of the likeliest sorts, going by their tops and by how firmly their products are held. A product is its own path's, and a lower one may lie at another site. A saddle has a negative curvature in DFT, and was followed down on both sides. No barrier was searched for between the gas, the bound state and a path's own start. A lower path, or another reaction altogether, may exist.", "warnings": "The optimiser's points go through the program's interface for dynamics, which can warn of a trajectory's energy whenever the search jumps to an unrelated structure. A real change of electronic state at a given structure shows against its single point, and is then listed as a doubt.", "states": "All of these are r²SCAN+rVV10's, unless a key names another method. An atom's number is its place in the cell, and a bonded neighbour is any atom within about 1.3 times the sum of the covalent radii, which at a saddle can be a mere contact. Energies count from the surface before the step, with any arriving gas far away. An imaginary wavenumber is from DFT's curvature along a direction that the optimiser's model gave, so its size is a lower limit. Atoms' moments are Hirshfeld's. Where a molecule has no bound empty level, its LUMO is a state of its box. A d band's centre is taken from 10 eV below the Fermi level to 5 eV above. The dipole is the whole cell's, and is positive where its positive end is on top. Lists of vibrations hold the other atoms still, and so can give a smaller imaginary one. Positions are those of the molecule and the atoms that hold it, with the vacuum along +z."}, "known_errors": ["This method's transition states missed our check against measurements: r²SCAN+rVV10 put 18 of 19, mostly of small molecules on silicon and metals, lower against the gas than experiments do, and was off by 0.38 eV on average (76% of their mean size, or 3.7 decades in a rate at 250 °C), and rev-vdW-DF2 by 0.30 eV (59%). A second check judged r²SCAN+rVV10's mean errors by pass marks that we fixed beforehand. Its measurements are mostly of small molecules, and its desorptions mostly of weakly bound ones, near 200 K. The 55 free-energy barriers to desorption from metals were 22% off, mostly too high, which passes, but is no better than guessing one value for all (rev-vdW-DF2 was 30% off, mostly too low, and misses). Without Au and Ag r²SCAN+rVV10's error is 32%, which would miss. The 31 on bare oxides and graphite were 18% off, which passes (rev-vdW-DF2 was 29% off, and misses). The 20 prefactors of desorption were 1.5 decades off, mostly too high, which only just passes, but is no better than guessing one value for all. The 16 free-energy barriers to a first reaction on metals were 26% off, mostly too low, which misses (rev-vdW-DF2 was 26% off, mostly too low, and misses). The 14 free-energy barriers to a layer's decomposition on metals were 51% off, mostly too high, which misses, and is no better than guessing one value for all (rev-vdW-DF2 was 50% off, and misses). The worst was four times too high, in a perfect layer that left its fragments no free site, and 3 more layers gave no value. The 10 chances that a precursor reacts at a collision were 4.2 decades off, too high in 8, which misses, and is no better than guessing one value for all (rev-vdW-DF2 was 4.0 decades off, too high in 8, and misses). About half of those references are our estimates from the dose that saturates a face, whereas the calculation is for its best site. The 12 chances that H₂ or CH₄ reacts at a collision with a metal were 1.6 decades off, too high in 12, which passes (rev-vdW-DF2 was 1.0 decades off, too high in 10, and passes). The 43 full layers' densities were 27% off, which misses. On metals the outcome was right for 42 of 43 molecules that react on heating, and 18 of 27 that leave whole, which misses. Another 5 of its slowest cases hadn't ended. No rate was checked for a precursor of Mo, Ru or Hf, on a native oxide, or for any precursor on a layer.", "In r²SCAN+rVV10, 39 bound states moved by 0.02 eV on average (1% of the binding), and by 0.2 eV at most. The tops of 34 fastest reactions moved by 0.11 eV (11% of the barrier): four were lower by 0.1 to 0.5 eV, and three were higher, the worst by 0.8 and 1.2 eV. Once a slower reaction's top fell by 0.5 eV, which made it the fastest. Both searches share their potentials and their rules for sites, so they can miss the same path.", "Outside the rates, energies are electronic ones, extrapolated to no smearing, with no zero-point, thermal or entropy terms and no spin–orbit coupling. They hold for this slab and coverage, and the slab's size wasn't varied for this case.", "The face is one ideal slab, without steps, defects or impurities other than any that its description names, and it carries one such molecule in each cell.", "These are calculated steps on ideal slabs, and no forecast of whether or where a film grows, even where the methods agree. A rule that we built on such steps called 22 of 50 published cases of selective deposition rightly (44%), where always saying “no selectivity” gets 25.", "The TaN(100) slab isn't in its lowest form. The values here count from the slab as it was prepared, unless they say otherwise. We didn't test whether a state has taken a lower form.", "Our TaN(100) has only three planes, which may be too few. "], "doubts": ["Real cubic TaN has vacancies. This perfect, thin slab distorts, which lifts one top N in four and lowers the energy by about 0.17 eV for each top Ta. That pattern is this cell's, not a measured one, and an adsorbate can change it.", "Some of these results are doubtful; see the notes after them."], "binding": {"value": {"quantity": "adsorption energy, which is negative where it binds. With its sign turned it's the barrier to desorption, if none lies in the way of adsorption", "eV": {"r²SCAN+rVV10": -0.19, "optB88-vdW": -0.08, "rev-vdW-DF2": -0.08, "RPBE": 0.14}, "agreement": "The slab's 3 methods with dispersion agree on the sign, and span 0.11 eV, or 58% of r²SCAN+rVV10's value. RPBE, without dispersion, has the opposite sign to r²SCAN+rVV10."}, "relaxed_poses_above_the_lowest_in_r²SCAN+rVV10_eV": "0.00, 0.05, 0.08, 0.12. These are the relaxations' own energies, before any search for a lower magnetic state.", "held_by": "no bond or hydrogen bond, going by distances", "shortest_distances_Å": {"its H to the face's Ta": 2.24}, "states": {"the surface alone": {"bonded_neighbours_Å": {"Ta65": "N49 2.13, N81 2.15, N84 2.21, N93 2.26, N96 2.31"}, "bader_charges_e": {"Ta65": 1.81}, "moments_muB": {"cell": 0.12, "Ta65": 0.01}, "work_function_eV": 3.34, "d_band_centres_from_the_fermi_level_eV": {"Ta65": -0.02}, "dipole_e_Å": 0.33}, "the free molecule": {"bonded_neighbours_Å": {"H97": "H98 0.74", "H98": "H97 0.74"}, "bader_charges_e": {"H97": 0.0, "H98": 0.0}, "homo_lumo_gap_eV": {"r²SCAN+rVV10": 10.91}}, "the bound molecule": {"bonded_neighbours_Å": {"Ta65": "N49 2.17, N81 2.20, N84 2.23, N93 2.27, N96 2.29, H97 2.24, H98 2.25", "H97": "H98 0.76, Ta65 2.24", "H98": "H97 0.76, Ta65 2.25"}, "bader_charges_e": {"Ta65": 1.82, "H97": -0.01, "H98": 0.0, "sum over the atoms from the gas": 0.0}, "moments_muB": {"cell": -0.12, "Ta65": 0.01, "H97": 0.0, "H98": 0.0}, "work_function_eV": 3.22, "dipole_e_Å": 0.47}}, "vibrations": {"method": "r²SCAN+rVV10, harmonic, with imaginary wavenumbers written as negative", "moving_atoms": "H2", "zero_point_energy_less_the_reactants_eV": 0.12, "wavenumbers_per_cm": [4076, 977, 459, 297, 286, 193]}, "positions_Å": "N49 4.62 4.85 8.08; Ta65 4.75 4.70 10.23; N81 6.20 6.22 10.91; N84 6.25 3.09 10.53; N93 3.06 6.21 10.36; N96 3.13 3.09 10.37; H97 4.27 4.24 12.37; H98 4.79 4.79 12.48"}, "notes_on_the_binding": ["In optB88-vdW the atoms' moments differ much from r²SCAN+rVV10's in the surface alone and the bound molecule.", "In rev-vdW-DF2 the atoms' moments differ much from r²SCAN+rVV10's in the surface alone and the bound molecule.", "In RPBE the atoms' moments differ much from r²SCAN+rVV10's in the surface alone and the bound molecule."], "reactions": [{"sort": "scission of its H–H bond on the face's metal atoms", "equation": "H₂ → H* + H*, on the face's metal atoms", "reacting_bonds": {"where_the_path's_search_began": "over one Ta atom", "bonds_to_break": ["H97–H98"], "pairs_that_the_search_drew_together": ["H98–Ta74", "H97–Ta74"]}, "outcome": "One saddle was found on the path.", "doubts": ["Some of these results are doubtful; see the notes after them."], "values": [{"quantity": "barrier, from the bound molecule to the highest saddle", "eV": {"r²SCAN+rVV10": 0.33, "optB88-vdW": 0.4, "rev-vdW-DF2": 0.38, "RPBE": 0.42}, "agreement": "The slab's 3 methods with dispersion span 0.07 eV, or 21% of r²SCAN+rVV10's value."}, {"quantity": "energy of the highest saddle, from the reactants apart", "eV": {"r²SCAN+rVV10": 0.13, "optB88-vdW": 0.32, "rev-vdW-DF2": 0.3, "RPBE": 0.57}, "agreement": "The slab's 3 methods with dispersion agree on the sign, and span 0.19 eV, or 146% of r²SCAN+rVV10's value. RPBE, without dispersion, has the same sign as r²SCAN+rVV10."}, {"quantity": "reaction energy with all the products on the surface, from the reactants apart", "eV": {"r²SCAN+rVV10": -1.17, "optB88-vdW": -0.94, "rev-vdW-DF2": -0.83, "RPBE": -0.67}, "agreement": "The slab's 3 methods with dispersion agree on the sign, and span 0.34 eV, or 29% of r²SCAN+rVV10's value. RPBE, without dispersion, has the same sign as r²SCAN+rVV10."}], "notes": ["In optB88-vdW the atoms' moments differ much from r²SCAN+rVV10's in the surface before the step, the path's start, the saddle and the path's end.", "In rev-vdW-DF2 the atoms' moments differ much from r²SCAN+rVV10's in the surface before the step, the path's start, the saddle and the path's end.", "In RPBE the atoms' moments differ much from r²SCAN+rVV10's in the surface before the step, the path's start, the saddle and the path's end."], "states": [{"state": "the path's start", "is": "a minimum", "energy_eV": -0.17, "lengths_Å": {"H97–H98": 0.77, "H98–Ta74": 2.22, "H97–Ta74": 2.21}, "bonded_neighbours_Å": {"Ta74": "N58 2.15, N90 2.19, N86 2.21, N89 2.22, N85 2.34, H97 2.21, H98 2.22", "H97": "H98 0.77, Ta74 2.21", "H98": "H97 0.77, Ta74 2.22"}, "bader_charges_e": {"Ta74": 1.85, "H97": -0.01, "H98": 0.0, "sum over the atoms from the gas": -0.01}, "moments_muB": {"cell": -0.08, "Ta74": 0.0, "H97": 0.0, "H98": 0.0}, "work_function_eV": 3.19, "dipole_e_Å": 0.52}, {"state": "the saddle", "is": "a saddle", "energy_eV": 0.13, "lengths_Å": {"H97–H98": 1.07, "H98–Ta74": 1.86, "H97–Ta74": 1.86}, "imaginary_wavenumber_per_cm": 758, "bonded_neighbours_Å": {"Ta74": "H97 1.86, H98 1.86, N86 2.21, N90 2.22, N89 2.30, N58 2.35, N85 2.40", "H97": "Ta74 1.86", "H98": "Ta74 1.86"}, "bader_charges_e": {"Ta74": 1.81, "H97": -0.26, "H98": -0.16, "sum over the atoms from the gas": -0.42}, "moments_muB": {"cell": 0.19, "Ta74": 0.0, "H97": -0.01, "H98": -0.01}, "work_function_eV": 3.41, "dipole_e_Å": 0.3}, {"state": "the path's end", "is": "a minimum", "energy_eV": -1.17, "lengths_Å": {"H97–H98": 2.98, "H98–Ta74": 3.44, "H97–Ta74": 1.78}, "bonded_neighbours_Å": {"Ta74": "H97 1.78, N90 2.18, N89 2.21, N86 2.22, N85 2.30, N58 2.38", "H97": "Ta74 1.78", "H98": "Ta75 1.77"}, "bader_charges_e": {"Ta74": 2.02, "H97": -0.46, "H98": -0.46, "sum over the atoms from the gas": -0.92}, "moments_muB": {"cell": 1.23, "Ta74": 0.0, "H97": 0.0, "H98": 0.0}, "work_function_eV": 3.74, "dipole_e_Å": -0.02, "other_bonds_since_the_reactants": "Ta75–H98 formed"}], "vibrations_at_its_top": {"method": "r²SCAN+rVV10, harmonic, with imaginary wavenumbers written as negative", "moving_atoms": "H2Ta", "zero_point_energy_less_the_reactants_eV": 0.04, "wavenumbers_per_cm": [1708, 1501, 904, 564, 392, 152, 135, 128, -741]}, "positions_Å": {"the saddle": "N58 10.89 7.59 8.13; Ta74 10.91 7.96 10.45; N85 9.29 6.20 10.35; N86 9.17 9.31 10.27; N89 12.39 6.19 10.52; N90 12.67 9.31 10.54; H97 10.91 8.06 12.30; H98 10.86 9.07 11.95", "the path's end": "N58 10.82 7.70 8.06; Ta74 10.89 7.84 10.44; Ta75 10.87 10.79 10.43; N85 9.28 6.20 10.35; N86 9.21 9.28 10.37; N89 12.36 6.19 10.51; N90 12.46 9.32 10.72; H97 10.82 7.81 12.21; H98 10.74 10.79 12.19"}, "notes_on_the_results": {"doubts": ["The single point of the path's start has a force of 0.19 eV/Å, where the run that made its structure had 0.01. That run had no spin, and the single point has moments.", "The single point of the saddle has a force of 0.20 eV/Å, where the run that made its structure had 0.03. That run had no spin, and the single point has moments.", "The single point of the path's end has a force of 0.17 eV/Å, where the run that made its structure had 0.02. That run had no spin, and the single point has moments."]}}, {"sort": "scission of its H–H bond at the face's N", "equation": "H₂ → H* + H*, with one H going to the face's N", "reacting_bonds": {"where_the_path's_search_began": "with the molecule's H brought to an N atom bonded to five Ta, and its H to a Ta atom bonded to five N", "bonds_to_form": ["H98–N81"], "bonds_to_break": ["H97–H98"], "pairs_that_the_search_drew_together": ["H97–Ta65"]}, "outcome": "One saddle was found on the path.", "doubts": ["Some of these results are doubtful; see the notes after them."], "values": [{"quantity": "barrier, from the bound molecule to the highest saddle", "eV": {"r²SCAN+rVV10": 0.59, "optB88-vdW": 0.66, "rev-vdW-DF2": 0.63, "RPBE": 0.59}, "agreement": "The slab's 3 methods with dispersion span 0.07 eV, or 12% of r²SCAN+rVV10's value."}, {"quantity": "energy of the highest saddle, from the reactants apart", "eV": {"r²SCAN+rVV10": 0.4, "optB88-vdW": 0.58, "rev-vdW-DF2": 0.55, "RPBE": 0.73}, "agreement": "The slab's 3 methods with dispersion agree on the sign, and span 0.18 eV, or 45% of r²SCAN+rVV10's value. RPBE, without dispersion, has the same sign as r²SCAN+rVV10."}, {"quantity": "reaction energy with all the products on the surface, from the reactants apart", "eV": {"r²SCAN+rVV10": -0.54, "optB88-vdW": -0.34, "rev-vdW-DF2": -0.3, "RPBE": -0.17}, "agreement": "The slab's 3 methods with dispersion agree on the sign, and span 0.24 eV, or 44% of r²SCAN+rVV10's value. RPBE, without dispersion, has the same sign as r²SCAN+rVV10."}], "notes": ["In optB88-vdW the atoms' moments differ much from r²SCAN+rVV10's in the surface before the step, the path's start, the saddle and the path's end.", "In rev-vdW-DF2 the atoms' moments differ much from r²SCAN+rVV10's in the surface before the step, the path's start, the saddle and the path's end.", "In RPBE the atoms' moments differ much from r²SCAN+rVV10's in the surface before the step, the path's start, the saddle and the path's end."], "states": [{"state": "the saddle", "is": "a saddle", "energy_eV": 0.4, "lengths_Å": {"H98–N81": 1.32, "H97–H98": 1.04, "H97–Ta65": 1.94}, "angles_deg": {"H97–H98–N81": 152}, "imaginary_wavenumber_per_cm": 1322, "bonded_neighbours_Å": {"Ta65": "H97 1.94, H98 2.05, N84 2.24, N49 2.25, N93 2.26, N96 2.29, N81 2.30", "N81": "H98 1.32, Ta70 2.16, Ta69 2.19, Ta66 2.22, Ta65 2.30", "H97": "Ta65 1.94", "H98": "N81 1.32, Ta65 2.05"}, "bader_charges_e": {"Ta65": 1.78, "N81": -1.59, "H97": -0.4, "H98": 0.32, "sum over the atoms from the gas": -0.08}, "moments_muB": {"cell": 0.78, "Ta65": 0.01, "N81": 0.0, "H97": 0.0, "H98": 0.0}, "work_function_eV": 3.37, "dipole_e_Å": 0.32}, {"state": "the path's end", "is": "a minimum", "energy_eV": -0.54, "lengths_Å": {"H98–N81": 1.03, "H97–H98": 2.4, "H97–Ta65": 1.79}, "bonded_neighbours_Å": {"Ta65": "H97 1.79, N84 2.24, N93 2.24, N96 2.30, N81 2.31, N49 2.37", "N81": "H98 1.03, Ta70 2.21, Ta69 2.24, Ta66 2.26, Ta65 2.31", "H97": "Ta65 1.79", "H98": "N81 1.03"}, "bader_charges_e": {"Ta65": 1.85, "N81": -1.52, "H97": -0.5, "H98": 0.35, "sum over the atoms from the gas": -0.14}, "moments_muB": {"cell": 0.1, "Ta65": -0.01, "N81": 0.0, "H97": 0.0, "H98": 0.0}, "work_function_eV": 3.37, "dipole_e_Å": 0.36}], "notes_on_the_results": {"doubts": ["The single point of the path's start has a force of 0.12 eV/Å, where the run that made its structure had 0.02. That run had no spin, and the single point has moments.", "The single point of the saddle has a force of 0.11 eV/Å, where the run that made its structure had 0.03. That run had no spin, and the single point has moments.", "The single point of the path's end has a force of 0.23 eV/Å, where the run that made its structure had 0.01. That run had no spin, and the single point has moments."]}}], "rates": {"about": "Rates are by transition-state theory, from each named method's energies on r²SCAN+rVV10's structures, with a value for each temperature. The spread is the range of the methods' logarithms. rev-vdW-DF2 and optB88-vdW are close kin, so their agreement shows little. Gases are ideal, with their translation, rigid rotation, symmetry number and spin. Calculated vibrations are r²SCAN+rVV10's harmonic ones, of the whole molecule and of the surface's light atoms that it engages. A small imaginary one counts as real, and any under 50 cm⁻¹ is raised to that. Estimated vibrations come from a rule of ours, which turns a gas's rigid motions into soft vibrations and is fitted to calculated ones, so their prefactors are only typical ones. On 919 calculated states, most of them outside that fit, it misses the free energy's thermal part by 12% on average (about 13-fold in a rate at 280 °C), and by far more with bulky ligands, so it's shifted to match a like calculated state where there is one. Every site is taken to cover 0.2 nm², to match the calculated one, to ignore its neighbours and to trap each molecule that strikes it while it's empty. Desorption follows from that by detailed balance. “At once” marks a constant over kT/h, about 10¹³ s⁻¹, where this theory fails and no spread is given. A reaction's rate is how fast an unreacted site is converted for good, if that were its only reaction. A product can fall back until its by-product leaves, or until a further step uses it up, which is assumed to take a second. Only the time that a site spends unreacted is counted, so a rate can exceed that step's. An H atom that splits off an arriving molecule on a metal is assumed not to return. The rate includes the wait for a molecule, so it can't exceed the collisions, and methods that all reach that limit may still differ on the barrier. Tunnelling, other conformers and a weakly bound molecule's free gliding are left out, so the spread isn't the whole error. These are single steps on an ideal face, and not rates of growth.", "celsius": [150, 250, 350, 450], "gas_pressure_Pa": 10, "log10_collisions_with_a_site_per_second": [5.3, 5.2, 5.2, 5.1], "the_whole_molecule": {"vibrations": "calculated", "entropy_of_adsorption_J_per_mol_K_at_250_C_and_1_bar": -103, "desorption": {"log10_rate_constant_per_second": {"r²SCAN+rVV10": ["at once", "at once", "at once", "at once"], "rev-vdW-DF2": ["at once", "at once", "at once", "at once"], "optB88-vdW": ["at once", "at once", "at once", "at once"]}}, "log10_share_of_sites_taken_if_it_did_not_react": {"r²SCAN+rVV10": [-8.1, -8.3, -8.5, -8.6], "rev-vdW-DF2": [-9.4, -9.4, -9.4, -9.4], "optB88-vdW": [-9.4, -9.4, -9.4, -9.4], "spread": [1.3, 1.1, 0.9, 0.8]}}, "reactions": [{"equation": "H₂ → H* + H*, on the face's metal atoms", "note": "By r²SCAN+rVV10 at 250 °C its H could return within a second, so its rate holds only if that H is carried off.", "vibrations": "calculated", "over_its_transition_state_from_the_bound_molecule": {"log10_prefactor_per_second_at_250_C": 12.2, "arrhenius_activation_energy_eV_at_250_C": {"r²SCAN+rVV10": 0.23, "rev-vdW-DF2": 0.29, "optB88-vdW": 0.3}, "log10_rate_constant_per_second": {"r²SCAN+rVV10": [9.5, 10.0, 10.4, 10.6], "rev-vdW-DF2": [8.8, 9.5, 9.9, 10.2], "optB88-vdW": [8.6, 9.3, 9.8, 10.1], "spread": [0.9, 0.7, 0.6, 0.5]}}, "log10_reverse_rate_constant_per_second": {"r²SCAN+rVV10": [-1.7, 1.2, 3.1, 4.6], "rev-vdW-DF2": [0.3, 2.8, 4.5, 5.8], "optB88-vdW": [-1.1, 1.6, 3.5, 4.9], "spread": [2.0, 1.6, 1.4, 1.2]}, "log10_chance_that_a_colliding_molecule_reacts_before_it_leaves": {"r²SCAN+rVV10": [-3.9, -3.5, -3.3, -3.1], "rev-vdW-DF2": [-5.9, -5.2, -4.7, -4.3], "optB88-vdW": [-6.0, -5.3, -4.8, -4.4], "spread": [2.1, 1.8, 1.5, 1.3]}, "log10_rate_per_site_per_second_if_it_were_the_only_reaction": {"r²SCAN+rVV10": [1.4, 1.7, 1.9, 2.0], "rev-vdW-DF2": [-0.6, 0.1, 0.5, 0.8], "optB88-vdW": [-0.8, -0.1, 0.4, 0.7], "spread": [2.2, 1.8, 1.5, 1.3]}}, {"equation": "H₂ → H* + H*, with one H going to the face's N", "note": "By r²SCAN+rVV10 at 150 °C its product mostly falls back, so its rate rests on the assumed further step, and would be higher if that is quicker.", "vibrations": "calculated and estimated", "over_its_transition_state_from_the_bound_molecule": {"log10_prefactor_per_second_at_250_C": 12.2, "log10_rate_constant_per_second": {"r²SCAN+rVV10": [6.3, 7.4, 8.2, 8.7], "rev-vdW-DF2": [5.8, 7.0, 7.9, 8.5], "optB88-vdW": [5.5, 6.8, 7.6, 8.3], "spread": [0.8, 0.6, 0.6, 0.4]}}, "log10_rate_per_site_per_second_if_it_were_the_only_reaction": {"r²SCAN+rVV10": [-5.0, -6.0, -6.8, -7.3], "rev-vdW-DF2": [-7.8, -8.3, -8.7, -8.9], "optB88-vdW": [-7.2, -7.9, -8.3, -8.6], "spread": [2.8, 2.3, 1.9, 1.6]}}]}, "notes_on_the_results": {"doubts": ["The single point of the bound molecule has a force of 0.13 eV/Å, where the run that made its structure had 0.02. That run had no spin, and the single point has moments."]}, "run_times": ["placing of the adsorbate's starts, by geometry alone: 2 s on 4 vCPUs (Intel Xeon).", "relaxations with a learned potential, and not DFT, 2 runs (98 atoms): 1 to 15 s each on one shared H100.", "anneals by molecular dynamics, and relaxations with a learned potential, and not DFT, 3 runs (98 atoms): 28 to 45 s each on one shared H100.", "search for poses with the learned potential PET-MAD-S 1.6.0 and D3 (98 atoms): 441 s on 16 vCPUs (AMD EPYC).", "r²SCAN+rVV10 relaxation, with the learned potential PET-MAD choosing the steps, 5 runs (96 to 98 atoms): 308 to 1,639 s each on 16 vCPUs (AMD EPYC, Intel Xeon).", "r²SCAN+rVV10 single point, with a search for lower electronic states, 8 runs (96 to 98 atoms): 2,907 to 12,683 s each on 32 vCPUs (AMD EPYC, Intel Xeon).", "r²SCAN+rVV10 relaxation of a molecule in the DFT code, with the learned potential PET-MAD choosing the steps (2 atoms): 15 s on 8 vCPUs (AMD EPYC).", "r²SCAN+rVV10 single point of a molecule in the DFT code, with a search for lower electronic states (2 atoms): 15 s on 8 vCPUs (AMD EPYC).", "search for the step's paths with the learned potential PET-MAD and D3(BJ), 2 runs (98 atoms): 821 to 1,991 s each on 16 vCPUs (AMD EPYC, Intel Xeon).", "r²SCAN+rVV10 search for saddles and their ends in the DFT code, with the learned potential PET-MAD choosing the steps, 2 runs (98 atoms): 4,305 to 10,526 s each on 32 vCPUs (Intel Xeon).", "rev-vdW-DF2 single point of a molecule in the DFT code, with a search for lower electronic states (2 atoms): 9 s on 8 vCPUs (AMD EPYC).", "optB88-vdW single point of a molecule in the DFT code, with a search for lower electronic states (2 atoms): 10 s on 8 vCPUs (AMD EPYC).", "RPBE single point of a molecule in the DFT code, with a search for lower electronic states (2 atoms): 5 s on 8 vCPUs (AMD EPYC).", "rev-vdW-DF2 single point, with a search for lower electronic states, 2 runs (96 to 98 atoms): 305 to 340 s each on 32 vCPUs (AMD EPYC, Intel Xeon).", "optB88-vdW single point, with a search for lower electronic states, 2 runs (96 to 98 atoms): 266 to 870 s each on 32 vCPUs (AMD EPYC, Intel Xeon).", "RPBE single point, with a search for lower electronic states, 2 runs (96 to 98 atoms): 399 to 1,217 s each on 32 vCPUs (AMD EPYC, Intel Xeon).", "rev-vdW-DF2 single points on 3 structures in the DFT code, with a search for lower electronic states, 2 runs (98 atoms): 1,741 to 3,523 s each on 32 vCPUs (Intel Xeon).", "optB88-vdW single points on 3 structures in the DFT code, with a search for lower electronic states, 2 runs (98 atoms): 960 to 2,665 s each on 32 vCPUs (AMD EPYC, Intel Xeon).", "RPBE single points on 3 structures in the DFT code, with a search for lower electronic states, 2 runs (98 atoms): 2,467 to 5,624 s each on 32 vCPUs (Intel Xeon).", "r²SCAN+rVV10 force constants by finite differences in the DFT code, 4 runs (96 to 98 atoms): 1,354 to 2,664 s each on 16 vCPUs (AMD EPYC, Intel Xeon).", "r²SCAN+rVV10 force constants by finite differences in the DFT code (2 atoms): 29 s on 8 vCPUs (AMD EPYC)."]}